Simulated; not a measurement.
{"formula": "CaLa3Al8", "space_group": "P3m1", "property": "Bader charges", "method": {"name": "r²SCAN, with Bader's analysis of the density", "program": "our DFT code", "known_error": "In our tests on over 100 crystals, our DFT code's and VASP's mean charges of an element differed by 0.01 e in the median, and by about 0.3 e at most, in perchlorates, where our DFT code's match a calculation with all the electrons."}, "notes": ["Sites are numbered by element in the order of the structure's list, and are given only where an element's atoms differ by 0.05 e or more.", "A Bader charge is not an oxidation state: in a salt it's usually smaller, and in an alloy it also counts how the atoms share the space.", "Our own script averages the atoms' charges, and gives any maximum of the density on a bond between two like atoms of a non-metal or metalloid to those atoms.", "Electrons between the atoms, as in an electride, count as an atom's unless the density has a maximum there."], "caution": "The crystal's structure or ground state is in some doubt; see the notes after the results.", "structure": {"cell": {"a": 5.732, "c": 9.371}, "sites": [["Ca", "1a", 0, 0, 0], ["La", "1a", 0, 0, 0.3659], ["La", "1b", "1/3", "2/3", 0.5061], ["La", "1b", "1/3", "2/3", 0.8658], ["Al", "1c", "2/3", "1/3", 0.4293], ["Al", "1c", "2/3", "1/3", 0.9343], ["Al", "3d", 0.4964, 0.5036, 0.1822], ["Al", "3d", 0.8365, 0.1635, 0.684]], "relaxed_in": "r²SCAN", "starting_structure": "a calculated one from the Alexandria database"}, "values": {"mean_charges_e": {"Ca": 1.27, "La": 1.08, "Al": -0.57}, "charges_of_unlike_sites_e": {"Al1": -0.43, "Al2": -0.52, "Al3": -0.61, "Al4": -0.58}, "mean_basin_volumes_Å3": {"Ca": 14.5, "La": 23.8, "Al": 22.6}}, "ground_state": {"method": "r²SCAN", "program": "our DFT code", "energy_above_hull_meV_per_atom": 25, "magnetic_order": "none"}, "notes_on_the_results": {"notes": ["The remaining notes are on the crystal's structure and ground state.", "Another structure of this formula, one from Alexandria in space group R3m, lies 21 meV per atom below the crystal."]}, "run_times": {"this_property": ["Our DFT code, r²SCAN single point with Bader charges (12 atoms, 450 k-points): 33 s on 4 vCPUs (AMD EPYC)."]}}